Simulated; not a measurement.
{"formula": "RbCrGeSe3", "space_group": "P2_1/m", "property": "effective masses", "method": {"name": "r²SCAN+rVV10 without spin–orbit coupling or phonons, as the bare bands' conductivity masses, averaged over each edge's carriers at 300 K", "program": "The DFT code and BoltzTraP2 26.3.1", "known_error": "We have no test on magnets, whose masses depend strongly on the functional."}, "notes": ["A carrier's mass is the harmonic mean over directions.", "The distance to the next band is the least at one k-point, among the states within 0.1 eV of the edge.", "A density-of-states mass is that of one band with both spins which would hold as many carriers.", "The moments are held in their order, which a real crystal may have lost at 300 K. Another order, even of nearly the same energy, can halve or double a heavy mass.", "Coordinates of k are in the reciprocal axes of the conventional cell.", "The remaining notes are on the crystal's structure and ground state.", "Without a U, the gap in r²SCAN+rVV10 of a compound with moments on an open d shell can be several times too narrow.", "r²SCAN+rVV10 can choose the wrong magnetic order, or give one to a crystal that really has none."], "caution": "The crystal's structure or ground state is in some doubt; see the notes after the results.", "values": {"electron_mass_mₑ": 0.77, "electron_masses_by_direction_mₑ": {"at 16° from [101]": 0.5, "along b": 0.68, "at 3° from [10−1]": 2.3}, "electron_density_of_states_mass_mₑ": 0.7, "effective_density_of_conduction_states_at_300_K_per_cm3": 1.5e+19, "conduction_bottom_at": "zone-boundary point k = (0, 0, 0.5)", "distance_to_the_next_conduction_band_of_its_spin_eV": 0.06, "distance_to_the_conduction_bottom_of_the_other_spin_eV": 0.49, "hole_mass_mₑ": 0.67, "hole_masses_by_direction_mₑ": {"along b": 0.26, "at 20° from the normal to the ab plane": 1.8, "at 20° from a": 11}, "hole_density_of_states_mass_mₑ": 1.5, "effective_density_of_valence_states_at_300_K_per_cm3": 4.4e+19, "valence_top_at": "near k = (0.48, 0.09, −0.52)", "distance_to_the_next_valence_band_of_its_spin_eV": 0.58, "distance_to_the_valence_top_of_the_other_spin_eV": 0.14}, "structure": {"cell": {"a": 8.562, "b": 3.788, "c": 10.445, "beta": 112.24}, "sites": [["Rb", "2e", 0.2192, 0.25, 0.2616], ["Cr", "2e", 0.628, 0.25, 0.1537], ["Ge", "2e", 0.1274, 0.25, 0.5552], ["Se", "2e", 0.1484, 0.25, 0.7939], ["Se", "2e", 0.5862, 0.25, 0.9037], ["Se", "2e", 0.6576, 0.25, 0.4125]], "relaxed_in": "r²SCAN+rVV10", "starting_structure": "a calculated one from the Open Quantum Materials Database"}, "ground_state": {"method": "r²SCAN+rVV10", "program": "dft", "energy_above_hull_meV_per_atom": 21, "magnetic_order": "ferromagnetic", "kind_of_order_is_decided_in_this_method": false}, "notes_on_the_results": {"notes": ["The remaining notes are on the crystal's structure and ground state.", "The magnetic order is undecided, since the lowest states are too close to rank with confidence.", "The gap depends on the order: in r²SCAN+rVV10 and on the same k-points, another state, with opposed spins and no net moment, has a gap that is 0.08 eV wider."]}, "run_times": {"this_property": ["r²SCAN+rVV10 single point with band energies, 7 runs (12 atoms, 120 k-points, spin-polarised): from 21 s (bands at 1 k-point) to 1.8 min (bands at 320 k-points) on 16 vCPUs, summing to 5.5 min.", "BoltzTraP2, band interpolation and Boltzmann transport (12 atoms, 6 bands, 754 irreducible k-points): 27 s on 4 vCPUs (Intel Xeon).", "Together these used 91 vCPU-minutes."]}}